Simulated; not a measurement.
{"property": "adsorption energy beyond DFT", "adsorbate": "SiMe3Cl", "adsorbate_name": "chlorotrimethylsilane", "adsorbate_formula": "C3H9ClSi", "surface": "bare Ru(0001)", "series": ["Adsorption of trimethylsilyl compounds, Me3SiX, on bare Ru(0001), changing the group X", "Adsorption of the methylchlorosilanes on bare Ru(0001), changing the number of Cl", "Adsorption of SiMe3Cl on the close-packed faces of bare metals, changing the metal", "Adsorption of SiMe3Cl on the metals, nitrides and oxides that meet in selective deposition, changing the surface", "Adsorption of SiMe3Cl on Ru(0001), changing how the surface is ended"], "definition": "The energy of the slab with one adsorbate, less those of the relaxed clean slab and the free adsorbate, so that a negative one means binding. It has no zero-point, thermal or spin–orbit term.", "slab": "The slab was cut from the bulk crystal, with 4 atomic layers. The lowest 2 are held at the bulk's places. Its cell has 64 Ru, and one adsorbate on one side, which is 0.99 per nm².", "structures": "A value beyond DFT is from single points on r²SCAN+rVV10's lattice and structures, and not at its own minimum. The structure with the adsorbate is the lowest found in which it stays whole, from poses that learned potentials proposed. Its Cl is bonded to 1 Ru of the surface.", "methods": {"RPA": "Exact exchange and the RPA's correlation on PBEsol's orbitals, with PAW, cutoffs of 570 eV for the orbitals and 200 eV for the response, and the DFT code's own corrections for that cutoff and for the mesh. It takes the whole slab, without spin, in a cell 26 Å high, with a shifted 2×2 mesh, and the free adsorbate in a box. The slab has Fermi–Dirac smearing of 0.1 eV.", "the functionals": "Plane-wave PAW DFT, with a dipole correction and Gaussian smearing of 0.2 eV, extrapolated to none. r²SCAN+rVV10 relaxed the slabs at a cutoff of 570 eV with a shifted 2×2 mesh, and their energies are single points with a shifted 3×3 mesh. rev-vdW-DF2 and vdW-DF2 each relaxed the lowest structure and its references again, with no search of its own (so a looser form may be lower in it) and with the slab scaled to its own lattice, at 510 eV (570 for vdW-DF2). The free adsorbate is in a box, at Γ with 0.01 eV of smearing, relaxed from a conformer that the learned potential OrbMol chose. The DFT code's cutoffs are the middle of a smooth edge, and its single points have its search for lower electronic states. The slab's runs have no spin."}, "known_errors": {"beyond DFT": "This sort of face and adsorbate is unchecked against measurements. Against 16 measured energies of NH₃ and small organic molecules on Cu, Ag, Au and Pt, RPA erred by 0.12 eV (18%) on average, and missed our marks for changes between like cases; r²SCAN+rVV10 erred by 0.22 eV (31%) in the same cases. In tests of convergence alone, a finer mesh or a higher response cutoff moved the RPA by 0.01 eV (1%) on average.", "the functionals": "Against 16 measured energies of NH₃ and small organic molecules on Cu, Ag, Au and Pt, r²SCAN+rVV10 failed our check. It missed them by 0.22 eV on average (31% of their mean), always binding too strongly, and changes between like cases by 0.22 eV (42%). The other methods' errors in the energies were 11% in rev-vdW-DF2, 34% in vdW-DF2 and 55% in RPBE (4 cases). None of those adsorbates had Cl or Si. Against the RPA on its own structures, on Cu, Ru, Mo and TiN, r²SCAN+rVV10 bound molecules more strongly by 0.42 eV on average (44%, in 38 cases), and atoms and radicals by 0.45 eV (12%, in 17). rev-vdW-DF2 did so by 21% and 13%. In 70 random cases, two searches that were at least as thorough as this one differed by over 0.05 eV in five (by up to 1.2 eV, or about 50%), and in a sixth only one of them found a minimum with the molecule whole. So a lower structure is missed in a few per cent or more. In 25 cases, 1.3 to 2 times the area moved the energy by 0.02 eV on average (1%), and 0.19 at most. On ten metallic faces two more held layers moved CO's and O's energies by 0.06 eV on average (2%), and by 0.13 at most."}, "notes": ["In r²SCAN+rVV10 the search also met a lower product of a reaction, so the whole adsorbate is at best metastable."], "adsorption_energy_eV": {"RPA": -0.52, "r²SCAN+rVV10": -0.87, "rev-vdW-DF2": -0.7, "vdW-DF2": -0.49}, "agreement": "All the methods agree on the sign.", "structure": {"about": "In Å, from the slab's nearest atom, with z along the outward normal.", "cell_ang": [[10.788, 0.0, 0.0], [-5.394, 9.343, 0.0], [0.0, 0.0, 27.0]], "adsorbate": ["Si -1.15 -0.67 3.83", "C -1.22 -2.49 3.50", "H -1.85 -2.98 4.24", "H -1.65 -2.71 2.51", "H -0.22 -2.94 3.54", "C -2.75 0.20 3.50", "H -3.50 -0.09 4.25", "H -2.64 1.29 3.54", "H -3.17 -0.06 2.52", "C -0.45 -0.27 5.50", "H -0.35 0.81 5.64", "H -1.11 -0.65 6.28", "H 0.53 -0.73 5.63", "Cl 0.32 0.17 2.52"], "nearest_atoms_of_the_slab": ["Ru 0.00 0.00 0.00", "Ru -1.36 -2.35 -0.05", "Ru -2.71 0.00 -0.05", "Ru -2.70 -4.67 -0.05", "Ru -5.39 0.00 -0.05", "Ru -4.04 -2.33 -0.05", "Ru 2.73 0.01 -0.06", "Ru 1.37 2.36 -0.06", "Ru -4.04 2.34 -0.05", "Ru 0.01 -4.67 -0.05", "Ru 1.36 -2.36 -0.06", "Ru -1.36 2.36 -0.06"]}, "run_times": ["the RPA on PBEsol's orbitals, in the DFT code, 2 runs (64 to 78 atoms): 206 to 224 s each on one H200.", "the RPA on PBEsol's orbitals, for the free adsorbate, in the DFT code (14 atoms): 30 s on one H200."]}